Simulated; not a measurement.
{"formula": "Ba3MgSn2", "space_group": "Ibam", "property": "orbital make-up of the electronic states", "method": {"name": "r²SCAN, with Löwdin's projections of the states", "program": "our DFT code", "known_error": "In our tests on 61 crystals, our DFT code and VASP agreed within 0.05 eV on a centre and 1 point on a share nine times in ten, but another choice of orbitals often changes a share by 10 to 60% of itself, and typically moves a centre by 0.1 eV, or by 0.3 for an early metal's d and 0.7 for a metal's p."}, "notes": ["Our DFT code projects the states on free atoms' orbitals, made orthogonal by Löwdin's method, and our own script averages over energy, so counts and shares are approximate.", "A shell's centre is the mean energy of the middle 80% of its filled states, over all its element's atoms, and its marks are the means around their 10% and 90% points. Its count includes its share of the bonds, so a formally empty shell has one too.", "Energies are from the valence-band top, and states are counted down to −17 eV. A shell may have gaps between its marks, so its centre is a mean and needn't be a level. Weight in a distant band can pull a mark far out, and the centre too.", "The shares of the highest filled and the lowest empty state are means over any states that are degenerate with them. Those within 0.3 eV can differ, since a flatter band nearby can outweigh that state.", "The rest of the states lies in shells that aren't named, such as most elements' outer s, or in no orbital, as between the atoms. Most metals' empty p shells aren't projected on, so their neighbours' counts and shares take in part of that weight.", "The empty d shell of Ba is projected on for the shares, and not for the counts.", "The d shell of Ba is wide enough to take in part of the neighbours' states, so its weight in the filled states can be too high.", "These states are calculated without spin–orbit coupling, which would split Ba 5p and Sn 5p."], "caution": "The crystal's structure or ground state is in some doubt; see the notes after the results.", "values": {"filled_shells": {"Ba 5p": {"electrons_per_atom": 6.0, "centre_eV": -14.13, "lower_mark_eV": -14.4, "upper_mark_eV": -13.8}, "Sn 5s": {"electrons_per_atom": 1.7, "centre_eV": -6.5, "lower_mark_eV": -7.0, "upper_mark_eV": -5.3}, "Sn 5p": {"electrons_per_atom": 4.4, "centre_eV": -1.05, "lower_mark_eV": -2.5, "upper_mark_eV": -0.3}}, "shares_within_0.3_eV_of_the_valence_band_top_percent": {"Sn 5p": 64, "Ba 5d": 29, "the rest": 6}, "shares_within_0.3_eV_of_the_conduction_band_bottom_percent": {"Ba 5d": 76, "Sn 5p": 6, "the rest": 17}, "shares_of_the_highest_filled_state_percent": {"Sn 5p": 68, "Ba 5d": 28, "the rest": 4}, "shares_of_the_lowest_empty_state_percent": {"Ba 5d": 90, "Sn 5p": 1, "the rest": 10}}, "structure": {"cell": {"a": 8.237, "b": 16.09, "c": 7.333}, "sites": [["Ba", "4a", 0, 0, 0.25], ["Ba", "8j", 0.1884, 0.3229, 0], ["Mg", "4b", 0.5, 0, 0.25], ["Sn", "8j", 0.2116, 0.6091, 0]], "relaxed_in": "r²SCAN", "starting_structure": "a calculated one from the Alexandria database"}, "ground_state": {"method": "r²SCAN", "program": "our DFT code", "energy_above_hull_meV_per_atom": 82, "magnetic_order": "none"}, "notes_on_the_results": {"notes": ["The highest energy at which Ba 5p holds most of the states is −13.43 eV, and the next band begins 6.10 eV above that.", "The remaining notes are on the crystal's structure and ground state.", "In r²SCAN, a gap as narrow as this crystal's is often half the real one, or less."]}, "run_times": {"this_property": ["Our DFT code, r²SCAN single point with density of states, 2 runs (12 atoms, 5×5×5 k-mesh, 9×9×9 k-mesh for the density of states): 46 to 48 s each on 16 vCPUs (AMD EPYC).", "Of these, the runs added for the analysis of the shells (methods run: r²SCAN) used 12 vCPU-minutes.", "Of these, the runs added for the analysis of the band edges (methods run: r²SCAN) used 13 vCPU-minutes.", "A calculation may also rest on runs that weren't added for it."]}}